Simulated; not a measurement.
{"material": "amorphous Zr₆₃Si₂₃Ba₁₄ oxide", "nominal_atomic_percent": {"Ba": 4.9, "O": 65.03, "Si": 8.04, "Zr": 22.03}, "how_its_cells_were_made": "The learned potential PET-MAD-S 1.6 cooled 6 melts of about 100 atoms (starting temperature 3900 to 4400 K) at 87 to 98 K/ps, with its pressure corrected to DFT's, to 45% of their starting temperature, and then to 300 K in a few ps. VASP, in r²SCAN+rVV10 without spin, then relaxed each glass's atoms and volume at 0 K. Springs kept the hot anions from pairing. So fast a quench leaves more disorder than a real glass has, and the composition may really crystallise or unmix.", "cell": "Number 6 of 6. One cell's values scatter about the glass's.", "atoms_in_the_cell": {"Ba": 5, "O": 65, "Si": 8, "Zr": 22}, "structure": {"method": "A learned potential's quench, last relaxed in r²SCAN+rVV10 by our DFT code.", "cubic_cell_side_angstrom": 11.226, "positions_angstrom": {"Ba": [[4.19, 7.63, 8.75], [11.14, 6.38, 6.43], [8.11, 2.84, 5.61], [4.06, 1.03, 4.64], [8.7, 5.26, 10.14]], "O": [[1.23, 1.31, 8.92], [6.2, 0.15, 0.57], [3.41, 3.13, 8.85], [5.48, 6.19, 6.53], [1.22, 6.53, 1.81], [2.28, 3.36, 0.09], [10.05, 10.51, 5.07], [10.9, 10.42, 10.38], [8.12, 0.64, 9.19], [2.82, 10.9, 10.32], [5.29, 3.31, 11.04], [1.13, 0.27, 2.33], [9.15, 6.27, 3.1], [8.89, 4.19, 1.58], [7.88, 2.34, 11.18], [2.24, 10.27, 4.65], [7.56, 3.18, 8.7], [7.37, 1.66, 2.57], [5.18, 7.84, 1.8], [2.18, 7.54, 6.83], [11.18, 2.22, 0.67], [10.02, 1.2, 6.91], [6.44, 0.8, 5.9], [8.75, 10.05, 7.26], [3.01, 10.22, 7.73], [10.48, 7.63, 0.42], [9.9, 2.7, 9.52], [7.43, 7.89, 6.63], [0.12, 3.53, 5.52], [1.0, 3.79, 7.98], [6.24, 9.71, 8.17], [4.93, 2.87, 2.86], [1.48, 3.03, 3.18], [4.51, 4.76, 4.54], [6.76, 4.7, 3.02], [10.55, 9.38, 2.32], [9.09, 0.14, 1.4], [0.44, 8.09, 4.23], [5.01, 9.4, 5.61], [7.8, 9.02, 1.6], [5.42, 3.55, 6.76], [0.2, 10.27, 7.37], [9.71, 7.15, 8.52], [3.66, 7.77, 4.05], [2.4, 5.44, 9.35], [7.44, 6.25, 1.02], [3.79, 1.13, 1.32], [5.25, 10.41, 2.7], [0.02, 5.0, 10.47], [5.2, 9.3, 10.71], [4.26, 5.21, 1.92], [8.04, 5.34, 6.04], [2.7, 1.6, 6.76], [2.71, 9.06, 1.55], [7.28, 9.8, 4.22], [5.05, 5.15, 9.39], [3.14, 6.65, 0.09], [8.05, 9.41, 10.34], [10.06, 2.4, 3.47], [3.16, 4.88, 6.79], [1.43, 8.18, 9.63], [6.63, 6.99, 4.34], [0.73, 1.18, 4.89], [5.24, 1.2, 9.11], [6.95, 7.2, 9.66]], "Si": [[7.0, 6.53, 5.86], [2.52, 4.34, 8.17], [10.06, 10.8, 6.67], [8.06, 5.4, 2.26], [4.66, 4.84, 6.14], [5.14, 4.46, 3.07], [8.4, 2.13, 9.64], [0.27, 2.59, 4.19]], "Zr": [[4.0, 10.33, 0.82], [6.85, 10.2, 6.21], [3.18, 7.21, 2.13], [1.17, 10.06, 9.17], [6.5, 10.84, 9.74], [6.67, 7.99, 0.3], [3.77, 4.73, 10.97], [5.56, 3.32, 8.8], [0.72, 1.95, 6.88], [2.99, 8.91, 5.82], [8.2, 8.3, 8.48], [0.53, 3.09, 10.12], [1.0, 6.69, 10.88], [1.84, 1.89, 1.6], [5.79, 2.02, 1.2], [9.29, 2.19, 1.6], [9.71, 9.64, 0.45], [10.76, 7.4, 2.61], [0.42, 10.32, 3.86], [5.57, 8.54, 3.74], [7.34, 10.81, 2.48], [3.28, 0.85, 8.55]]}}, "density": {"method": "The volume that VASP's r²SCAN+rVV10 gave after the learned potential's quench.", "known_error": "It was 4% from the measured density (root mean square) in 45 oxide glasses and dense films.", "g_per_cm3": 4.65}, "thermal_conductivity": {"method": "Calculated by the harmonic theory of Allen and Feldman, in r²SCAN+rVV10 without spin, by our plane-wave PAW DFT code. That relaxed the cell's atoms again at its volume, to 0.003 eV/Å, and found its force constants by perturbation theory, at 500 eV and Γ. They were interpolated to 4×4×4 wavevectors, with the long-ranged forces of the Born charges. A mode's diffusivity sums its couplings to the others by the heat flux, and we gave that sum's delta function a Gaussian's standard deviation of 1.1 meV, which is four spacings of the lower half of the modes. The modes have Bose–Einstein statistics, and the structure is frozen at every temperature. Anharmonicity, the long free paths of sound waves, any electrons' heat and a film's interfaces are left out.", "known_error": "It usually reads low, and it failed its check on films. For about 55 bulk oxide glasses at room temperature, it gave a median 0.8 of the measured value, and 0.65 to 1.1 for eight in ten. About a quarter of those were measured as diffusivities, which we multiplied by our own heat capacities. For 19 oxide and nitride films the median was 0.8 too, but that range was 0.5 to 1.6, and it predicted the changes between one laboratory's films no better than assuming none. In–Zn and In–Ga–Zn oxides read 0.45 to 0.75, and no oxide of Hf or Zr could be checked. Other temperatures are nearly unchecked, and the cold values can be much lower still, as Si₃N₄'s was at 100 K.", "at_300_k_w_per_m_k": 0.701, "along_x_y_and_z_at_300_k_w_per_m_k": [0.693, 0.679, 0.73], "by_temperature_w_per_m_k": {"100 K": 0.365, "150 K": 0.496, "200 K": 0.588, "250 K": 0.654, "300 K": 0.701, "400 K": 0.76, "500 K": 0.794, "600 K": 0.815}}, "dielectric_response": {"method": "Perturbation theory in r²SCAN+rVV10 by our DFT code, on a shifted 2×2×2 mesh, with the ions' part from the harmonic modes at Γ. One soft mode can dominate that part in a cell.", "known_error": "These weren't themselves checked against measurements. In 356 oxide cells both constants were a median 2% above those of a method in VASP, whose static constant erred by about 25% against measured oxides. That one was 1.6 to 1.8 times too high for five of nine films with much La or Zr, and only 0.4 to 0.6 of the four highest measured constants, those of Nb₂O₅, SrTa₂O₆, LaLuO₃ and a bismuth borate.", "electronic_dielectric_constant": 3.69, "static_dielectric_constant": 17.2, "mean_born_charges_e": {"Ba": 2.82, "O": -2.27, "Si": 3.53, "Zr": 4.8}}, "run_times": ["r²SCAN+rVV10 relaxation, perturbation theory with a field and Allen–Feldman sums in our DFT code (100 atoms): 502 s on 16 vCPUs (AMD EPYC)."]}